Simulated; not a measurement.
{"step": "IrH(PF3)4* → IrH(PF3)3* + PF3*", "covered_by": "P*, 8 in the cell, or 5.0 a nm²", "face": "Ir(111)", "about": "Part of a network of reactions for the thermal atomic layer deposition of Ir on itself. The slab was cut from the crystal at rev-vdW-DF2's lattice (a = 3.859 Å), and is 11.1 Å thick, with its lowest 67% of atoms held. In rev-vdW-DF2's tests of this slab with Cl, CO and an adatom, a finer k-mesh than the energies' moved an energy of adsorption by up to 0.02 eV (1.0%), a wider cell (where the site was the same) by 0.05 eV (2.3%), and more held layers by 0.06 eV (2.9%), where the percentages are of those energies' mean size.", "method": "Plane-wave PAW DFT in our DFT code. rev-vdW-DF2 made the structures and vibrations, from starts that learned potentials proposed, and r²SCAN+rVV10, optB88-vdW and RPBE are single points on those structures. optB88-vdW is close kin to rev-vdW-DF2, so their agreement shows little. RPBE has no dispersion, so it binds large fragments too weakly, to the slab and to each other. A star marks what is adsorbed. Energies are electronic, with no zero-point energy unless they say so. PET-MAD ran with D3 dispersion. The slab is Ir150, with its lowest 100 atoms held, in a cell of 1.61 nm² by 32.5 Å, with a dipole correction. Its k-mesh is 2×2 shifted for structures and 3×3 shifted for energies, which are extrapolated from a Gaussian smearing of 0.2 eV. Each energy had a search for lower electronic states. rev-vdW-DF2's also tested for a magnet, and the other methods have spin only where it found one. In a bond or a structure the slab's atoms are marked (s) and the layer's (l), and z is from the slab's highest atom under the layer alone. Atoms count as bonded within 1.22 times the sum of their covalent radii plus 0.1 Å, and hollows of different stacking aren't told apart. Wavenumbers are with the slab held still, so by the reduced mass the stretch of a bond to one of its atoms is too low, by up to about half where that atom is much the lighter. The layer is held still too, so the stretch of a heavy atom's bond to one of its light atoms can be several times too low. The layer serves as the surface. Its atoms stay near their places in the lowest arrangement found in which all touch the slab, and none of the slab's moves by over about 1.8 Å. Each energy is taken against that layer alone. Whatever the equation names is added to the whole layer. Whether such a layer would form, or last at a process's temperature, isn't tested here. Each reactant and product is at its lowest found, in a cell of its own with the whole layer. But IrH(PF3)4* was sought by landing the free molecule, so a lower form may lie behind a barrier. A path may pass through such a form, and the values still count from the given one.", "the_layer_alone_in_rev-vdW-DF2": {"copies_by_their_bonds": {"P to 3 Ir": 8}}, "search": "The learned potential PET-MAD began 18 scans and 40 guesses with the bonds half made, and refined the lowest. DFT tried 3 of its lowest paths, and a lower one may exist. Moves between sites are taken to be faster than the step.", "known_errors": ["Against 15 barriers of small molecules on Ru, Rh, Ir and NiAl, derived from measurements (three are those of functionals that match molecular beams, one of them RPBE), the mean absolute error was 0.41 eV (46% of the mean size) in rev-vdW-DF2, 0.50 (55%) in r²SCAN+rVV10, 0.35 (39%) in optB88-vdW and 0.16 (18%) in RPBE. On average rev-vdW-DF2 put the 7 from the gas 0.56 eV (77%) too low, the 5 splittings on the surface 0.29 eV (31%) too low and the 3 recombinations 0.28 eV (22%) too high. In rev-vdW-DF2, 29 differences between them of over 0.2 eV (0.87 on average) were 58% off, and 86% had the right sign. So rev-vdW-DF2 missed our pass mark (0.2 eV and 25%, with differences under 50% off and 85% right in sign). RPBE met it. Trends between faces are barely tested. No measured case had a halogen, a precursor or a large ligand, or was on Mo or a silicide.", "In all 26 whole reactions that were checked against tabulated enthalpies (of metal halides, carbonyls and RuO₄), all four methods put the way from the gaseous precursor to the film too far uphill, by a mean 1.6 to 1.9 eV a molecule (47% to 57% of the mean size). Their spread doesn't show this error, and how it's shared among the steps is unknown.", "That check is of clean faces. Among spectators only two values were checked, water's binding among O on Ru and CO's barrier to burning among O on Rh (with 0.44 of a layer, against the measured 0.5), and the mean absolute error was 0.18 eV (20% of the mean size) in rev-vdW-DF2, 0.33 (37%) in r²SCAN+rVV10, 0.18 (21%) in optB88-vdW and 0.27 (30%) in RPBE. These are too few for a pass.", "A lower arrangement may exist. A fragment that is no step's reactant has seldom had such a start.", "Of 161 random states and tops on covered faces, a search twice as long from another seed found one lower by over 0.1 eV for 29 (18%), by 1.12 eV at most, and only a higher one for 25. It found one for 1 of the 2 that had none.", "In 14 random cases with no spin in the narrower cells, VASP's r²SCAN+rVV10 gave the saddles' heights over their two ends within 0.008 eV of this program's on average (1.0% of their mean size), and 0.04 eV at worst."], "outcome": "The top is a saddle that was converged on DFT's forces, with a negative curvature along its mode. DFT relaxations from its two sides gave the structures before and after it. Those could stop at 0.05 eV/Å, so either may be a shelf and no true minimum.", "top_above_the_reactants_eV": {"covered": {"rev-vdW-DF2": 0.85, "r²SCAN+rVV10": 0.81, "optB88-vdW": 0.85, "RPBE": 1.46, "range": "0.65 eV, 65% of their mean size (0.04 eV without RPBE)"}}, "top_above_the_free_molecule_eV": {"covered": {"rev-vdW-DF2": 0.29, "r²SCAN+rVV10": 0.03, "optB88-vdW": 0.05, "RPBE": 1.83, "range": "1.80 eV, 327% of their mean size (0.26 eV without RPBE)", "signs": "too near zero to tell"}}, "top_above_the_products_eV": {"covered": {"rev-vdW-DF2": 2.1, "r²SCAN+rVV10": 2.32, "optB88-vdW": 2.05, "RPBE": 2.08, "range": "0.27 eV, 13% of their mean size (0.27 eV without RPBE)"}}, "reaction_energy_eV": {"covered": {"rev-vdW-DF2": -1.25, "r²SCAN+rVV10": -1.5, "optB88-vdW": -1.2, "RPBE": -0.62, "range": "0.88 eV, 77% of their mean size (0.30 eV without RPBE)", "signs": "agree"}, "clean": {"rev-vdW-DF2": -3.33, "r²SCAN+rVV10": -3.9, "optB88-vdW": -3.16, "RPBE": -2.22}}, "rates": {"about": "By transition-state theory, at kT/h over the highest in free energy of the top and the two sides, with no tunnelling, diffusion or count of equivalent paths. Where two fragments meet, a constant is per site, and is to be multiplied by both coverages. The adsorbate's atoms vibrate harmonically on a rigid slab, with imaginary modes and those under 50 cm⁻¹ raised to that, which understates the entropy of what is loosely bound. They leave out the layer's own vibrations and the entropy of its arrangements.", "°C": [200, 300, 400], "forward": {"rev-vdW-DF2_zero_point_change_to_the_top_eV": -0.03, "rev-vdW-DF2_prefactor_over_the_top_at_300_°C_per_s": "7.0e+12", "log10_rate_constant_per_s": {"rev-vdW-DF2": [4.0, 5.6, 6.7], "r²SCAN+rVV10": [4.5, 6.0, 7.0], "optB88-vdW": [4.1, 5.7, 6.8], "RPBE": [-2.4, 0.3, 2.2], "range": [6.9, 5.7, 4.8], "range_without_RPBE": [0.5, 0.4, 0.3]}}, "backward": {"rev-vdW-DF2_zero_point_change_to_the_top_eV": -0.03, "rev-vdW-DF2_prefactor_over_the_top_at_300_°C_per_s": "1.0e+13", "log10_rate_constant_per_s": {"rev-vdW-DF2": [-9.2, -5.3, -2.5], "r²SCAN+rVV10": [-11.4, -7.1, -4.1], "optB88-vdW": [-8.6, -4.8, -2.1], "RPBE": [-8.9, -5.0, -2.3], "range": [2.8, 2.3, 2.0], "range_without_RPBE": [2.8, 2.3, 2.0]}}, "from_the_gas": {"about": "Of an ideal gas that is trapped at every collision, and then either leaves or takes this step, on 15 sites a nm².", "collisions_per_site_and_s_at_10_Pa": [3500.0, 3100.0, 2900.0], "log10_chance_per_collision": {"rev-vdW-DF2": [-8.9, -8.1, -7.6], "r²SCAN+rVV10": [-6.1, -5.9, -5.6], "optB88-vdW": [-6.3, -6.0, -5.8], "RPBE": [-25.2, -21.6, -19.1], "range": [19.1, 15.7, 13.5], "range_without_RPBE": [2.8, 2.2, 2.0]}}}, "in_rev-vdW-DF2": {"apart": {"IrH(PF3)4*": "no bond to the slab", "IrH(PF3)3*": "Ir to 1 P", "PF3*": "P to 1 Ir"}, "along_the_path": {"before": {"eV_against_the_top_on_the_structures_mesh": -0.79, "parting_Ir1–P15_Å": 2.23, "bonded": "no bond to the slab"}, "top": {"eV_against_the_top_on_the_structures_mesh": 0.0, "parting_Ir1–P15_Å": 2.54, "bonded": "Ir to 1 P"}, "after": {"eV_against_the_top_on_the_structures_mesh": -1.89, "parting_Ir1–P15_Å": 4.84, "bonded": "Ir to 1 P; P to 1 Ir"}}, "at_the_top": {"bonds_to_the_slab_Å": {"Ir1–P(l)": [2.6]}, "own_bonds_Å": {"Ir1–P3": 2.24, "F2–P3": 1.56, "P3–F4": 1.57, "P3–F5": 1.57, "Ir1–P7": 2.29, "F6–P7": 1.57, "P7–F8": 1.56, "P7–F9": 1.56, "Ir1–P11": 2.27, "F10–P11": 1.56, "P11–F12": 1.57, "P11–F13": 1.57, "Ir1–P15": 2.54, "F14–P15": 1.58, "P15–F16": 1.59, "P15–F17": 1.6, "Ir1–H18": 1.63}, "bader_charge_e": 0.26, "bader_charges_e": {"Ir1": -0.04, "F2": -0.78, "P3": 2.51, "F4": -0.78, "F5": -0.79, "F6": -0.79, "P7": 2.48, "F8": -0.8, "F9": -0.8, "F10": -0.8, "P11": 2.51, "F12": -0.79, "F13": -0.79, "F14": -0.79, "P15": 2.38, "F16": -0.79, "F17": -0.8}, "work_function_eV": {"the_layer_alone": 5.35, "with_it": 4.66}, "wavenumbers_cm-1": "83i 13 18 20 23 35 43 49 51 56 61 65 74 76 78 101 133 143 147 176 186 194 202 204 210 226 233 322 331 335 340 347 355 359 362 447 472 478 498 718 732 742 789 805 815 820 844 850 858 864 873 878 884 2070", "structure_Å": "Ir1 0.00 0.00 4.07; F2 0.27 -2.34 6.36; P3 0.28 -0.79 6.15; F4 1.52 -0.41 7.04; F5 -0.85 -0.40 7.17; F6 0.38 2.67 5.99; P7 0.34 2.23 4.48; F8 1.65 2.92 3.98; F9 -0.72 3.26 3.96; F10 -3.31 0.48 3.11; P11 -2.26 0.14 4.21; F12 -2.91 -1.16 4.80; F13 -2.73 1.16 5.31; F14 2.67 -1.86 4.38; P15 2.48 -0.44 3.73; F16 3.17 0.45 4.85; F17 3.75 -0.51 2.77; H18 -0.22 -1.56 3.63; P(l) -0.14 0.20 1.48"}}, "notes": ["On the clean face's lowest proposed path DFT found no saddle, as it only falls towards the products, so there is no top to compare.", "IrH(PF3)4* is taken as it lands from the gas, with no full bond from its Ir to the slab. A form with one may be much lower, and may be the one in which it lands on another face.", "Some of the clean face's values are from a cell of another width.", "In RPBE the reactant lies above the free molecule at this structure, so barriers and rates from that state mean little there."], "doubts": ["Some of these results are doubtful; see the notes after them."], "notes_on_the_results": {"doubts": ["In rev-vdW-DF2 2 of 4 starts of IrH(PF3)4* on the clean face didn't stay as they were. The lowest of those became Ir(PF3)3* + PF3* + H*, 3.30 eV below the given state, which may be short-lived.", "PF3* moves an atom of the slab or the layer by 1.49 Å, so it doesn't simply lie on the face as that was cut."]}, "run_times": ["a search for a fragment's layers with the learned potential PET-MAD (179 atoms): 5,895 s on 16 vCPUs (AMD EPYC).", "anneals by molecular dynamics, and relaxations with a learned potential, and not DFT (158 atoms): 107 s on one shared H100.", "relaxations with a learned potential, and not DFT (158 atoms): 1 s on one shared H100.", "rev-vdW-DF2 relaxation of a slab in our DFT code, 4 runs (158 atoms): 166 to 572 s each on 16 vCPUs (AMD EPYC, Intel Xeon).", "a run of our DFT code that needed more memory, 3 runs (158 to 176 atoms): 308 to 1,026 s each on 16 vCPUs (Intel Xeon).", "rev-vdW-DF2 single point on a slab in our DFT code, with a search for lower electronic states, 3 runs (158 to 176 atoms): 3,784 to 4,891 s each on 32 vCPUs (Intel Xeon).", "a search for a fragment's poses with the learned potential PET-MAD (176 atoms): 2,941 s on 16 vCPUs (Intel Xeon).", "a search for a step's saddles with the learned potential PET-MAD (176 atoms): 4,149 s on 16 vCPUs (AMD EPYC).", "rev-vdW-DF2 search for a saddle and its ends in our DFT code, with the learned potential PET-MAD choosing the steps (176 atoms): 12,485 s on 16 vCPUs (Intel Xeon).", "r²SCAN+rVV10 single point on a slab in our DFT code, with a search for lower electronic states, 2 runs (158 to 176 atoms): 725 to 860 s each on 16 vCPUs (AMD EPYC).", "optB88-vdW single point on a slab in our DFT code, with a search for lower electronic states, 2 runs (158 to 176 atoms): 221 to 294 s each on 16 vCPUs (AMD EPYC).", "RPBE single point on a slab in our DFT code, with a search for lower electronic states, 2 runs (158 to 176 atoms): 271 to 382 s each on 16 vCPUs (AMD EPYC, Intel Xeon).", "rev-vdW-DF2 single point on a slab in our DFT code, with a search for lower electronic states (158 atoms): 123 s on 16 vCPUs (AMD EPYC).", "rev-vdW-DF2 force constants of an adsorbate by finite differences in our DFT code, 3 runs (176 atoms): 1,972 to 2,749 s each on 16 vCPUs (AMD EPYC, Intel Xeon)."]}